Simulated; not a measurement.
{"formula": "AgIn4AlSe8", "space_group": "P-42m", "property": "band gap", "method": {"name": "HSE06, without phonons or spin–orbit coupling, but for the values that name the coupling", "program": "dft", "known_error": "In our tests on 80 compounds of Cu or Ag, HSE06 missed the measured gap by 0.35 eV on average, and was usually too narrow."}, "values": {"band_gap_eV": 1.35, "gap_type": "indirect", "valence_top_at": "A", "conduction_bottom_at": "Γ", "least_direct_gap_eV": 1.46, "least_direct_gap_at": "Γ", "band_gap_with_spin_orbit_eV": 1.35}, "structure": {"cell": {"a": 5.8, "c": 11.512}, "sites": [["Ag", "1a", 0, 0, 0], ["In", "4m", 0, 0.5, 0.2527], ["Al", "1b", 0.5, 0.5, 0.5], ["Se", "4n", 0.2423, 0.2423, 0.3992], ["Se", "4n", 0.2727, 0.2727, 0.8792]], "relaxed_in": "r²SCAN+rVV10", "starting_structure": "a calculated one, made by putting other elements into a structure from the Materials Project or the Crystallography Open Database and relaxing it with the learned potential PET-OMat"}, "ground_state": {"method": "r²SCAN+rVV10", "program": "dft", "energy_above_hull_meV_per_atom": 12, "band_gap_eV": 0.8, "magnetic_order": "none"}, "notes_on_the_results": {"notes": ["Spin–orbit coupling doesn't change the gap in r²SCAN on this structure, and so is taken not to change HSE06's."]}, "run_times": {"this_property": ["HSE06 single point with band energies (14 atoms, 75 k-points, bands at 6 k-points): 49 s on 16 vCPUs (AMD EPYC).", "r²SCAN single point, 2 runs (14 atoms): 12 s (32 k-points) and 23 s (100 k-points) on 4 vCPUs (AMD EPYC).", "r²SCAN single point with band energies (14 atoms, 64 k-points, bands at 59 k-points): 19 s on 16 vCPUs (AMD EPYC).", "r²SCAN single point with band energies (14 atoms, 64 k-points, bands at 14 k-points): 21 s on 4 vCPUs (AMD EPYC).", "r²SCAN+SOC single point with band energies (14 atoms, 75 k-points, with a search for the band edges over many further k-points): 67 s on 16 vCPUs (AMD EPYC).", "Together these used 40 vCPU-minutes.", "Of these, the runs added for a study of the band edges with spin–orbit coupling (methods run: r²SCAN, r²SCAN+SOC) used 27 vCPU-minutes.", "A calculation may also rest on runs that weren't added for it."]}}